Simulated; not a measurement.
{"formula": "Cu2InGaSe4", "space_group": "I-4", "property": "elastic stiffness", "method": {"name": "r²SCAN, from the stresses under strains of about 1% with the atoms relaxed, at 0 K", "program": "dft", "known_error": "In our tests of r²SCAN on semiconductors and insulators without moments, the bulk modulus was typically 6% from the measured one (167 crystals), and the shear modulus 4%, mostly too high (57)."}, "notes": ["The constants are the independent ones, in Voigt's notation, with x along a and y in the plane of a and b.", "The first three moduli are a polycrystal's, as Hill's means of Reuss's and Voigt's bounds, and they give the sound speeds and the Debye temperature. The hydrostatic bulk modulus is a single crystal's, in the limit of zero pressure. The minimum conductivity is Cahill's estimate of what vibrations alone would carry in the same solid fully disordered, at high temperature, and isn't the crystal's.", "An elastically stable crystal can still have unstable vibrations.", "The remaining notes are on the crystal's structure and ground state.", "r²SCAN puts Cu's and Ag's filled d levels too high, so such a compound's gap is typically 0.6 to 1.1 eV too narrow, and can close."], "values": {"bulk_modulus_GPa": 65.3, "shear_modulus_GPa": 27.2, "young_modulus_GPa": 71.7, "poisson_ratio": 0.32, "elastically_stable": true, "elastic_constants_GPa": {"C11": 87.2, "C12": 53.6, "C13": 54.4, "C33": 88.1, "C44": 37.8, "C66": 37.7, "C16": 0.6}, "density_g_per_cm3": 5.62, "hydrostatic_bulk_modulus_GPa": 65.3, "bulk_modulus_bounds_GPa": [65.3, 65.3], "shear_modulus_bounds_GPa": [25.1, 29.3], "universal_anisotropy_index": 0.85, "bulk_over_shear_modulus": 2.4, "young_moduli_along_x_y_z_GPa": [46.1, 46.1, 46.1], "linear_compressibilities_along_x_y_z_per_TPa": [5.2, 5.2, 4.93], "longitudinal_sound_speed_km_per_s": 4.25, "transverse_sound_speed_km_per_s": 2.2, "mean_sound_speed_km_per_s": 2.46, "debye_temperature_K": 257, "minimum_lattice_thermal_conductivity_W_per_m_K": 0.59}, "structure": {"cell": {"a": 5.702, "c": 11.4}, "sites": [["Cu", "2a", 0, 0, 0], ["Cu", "2c", 0, 0.5, 0.25], ["In", "2b", 0, 0, 0.5], ["Ga", "2d", 0, 0.5, 0.75], ["Se", "8g", 0.2337, 0.2356, 0.1309]], "relaxed_in": "r²SCAN", "starting_structure": "a calculated one from the Materials Project"}, "ground_state": {"method": "r²SCAN", "program": "dft", "energy_above_hull_meV_per_atom": 4, "magnetic_order": "none"}, "run_times": {"this_property": ["r²SCAN relaxation in a fixed cell for the elastic constants, 4 runs (8 atoms, 12×12×12 k-mesh): from 2.9 min (3 steps) to 18 min (7 steps) on 16 vCPUs, summing to 35 min."]}}